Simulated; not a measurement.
{"formula": "CaTa4O11", "space_group": "P6_322", "property": "an insulator's gap by GW with its levels iterated, and r²SCAN's screening held", "method": {"name": "evGW₀, starting from the crystal as relaxed in r²SCAN", "program": "VASP 6.6.1; our DFT code", "as_run": ["evGW₀, by VASP on top of our DFT code's G₀W₀, on the structure that r²SCAN relaxed in our DFT code, without spin–orbit coupling or phonons. The levels in G are iterated, while the orbitals and the screening stay r²SCAN's."], "by_quantity": ["band gap, least direct gap: evGW₀"], "in_general": "The quasiparticle levels are put back into the Green's function until they reproduce themselves, while the orbitals and the screening stay r²SCAN's. That suits s and p semiconductors, and fails where r²SCAN's bands are poor. Spin–orbit coupling and phonons are left out. On nine simple solids it missed measured gaps, with phonons' effect removed, by 0.1 eV on average and 0.4 at worst. Our DFT code calculates the first step and VASP the further cycles. Our own scripts extrapolate the first step in plane waves and k-points, add the cycles' change, and interpolate onto denser bands."}, "notes": ["evGW₀, by VASP on top of our DFT code's G₀W₀, on the structure that r²SCAN relaxed in our DFT code, without spin–orbit coupling or phonons. The levels in G are iterated, while the orbitals and the screening stay r²SCAN's.", "Convergence: the first step is our DFT code's, extrapolated in its k-mesh and basis, with a remainder that is fitted to higher cutoffs in small cells. What the cycles add to it is VASP's, on 4 k-points with the screening cut off at 100 eV. The numerical error is about ±0.16 eV, its largest part from interpolating between the mesh's k-points."], "structure": {"cell": {"a": 6.222, "c": 12.287}, "sites": [["Ca", "2c", "1/3", "2/3", 0.25], ["Ta", "2d", "1/3", "2/3", 0.75], ["Ta", "6g", 0.6414, 0, 0], ["O", "4f", "1/3", "2/3", 0.034], ["O", "6g", 0.2457, 0, 0], ["O", "12i", 0.0545, 0.4343, 0.6557]], "relaxed_in": "r²SCAN", "starting_structure": "a measured one from the Crystallography Open Database"}, "values": {"band_gap_by_evGW₀_in_eV": 5.72, "least_direct_gap_by_evGW₀_in_eV": 5.81}, "notes_on_the_results": {"notes": ["Band gap by evGW₀: 5.72 eV, indirect, from A to a point near k = (0.32, 0.32, 0.2). The least direct gap is 5.81 eV, at a point near k = (0, 0, 0.25). Here k is in the reciprocal axes of the conventional cell.", "Between the two edge states r²SCAN gives a gap of 4.09 eV, one step of GW from it gives 5.47 and evGW₀ gives 5.72.", "One step keeps only the share Z of the correction, 0.77 at the top and 0.80 at the bottom, and iterating the levels restores part of the rest.", "Spin–orbit coupling narrows r²SCAN's gap by 0.21 eV, which isn't included."], "on_the_method": {"caveats": ["The numerical error is about ±0.16 eV, its largest part from interpolating between the mesh's k-points."], "uncertainty_of_the_calculation": {"band gap": "0.16 eV"}}}, "run_times": {"this_calculation": ["Our DFT code, G₀W₀@r²SCAN quasiparticle energies with their ground state, 2 runs (32 atoms, 4 k-points): 39 s (1,063 bands, 100 eV screening cutoff) and 66 s (1,190 bands, 105 eV screening cutoff) on 4 vCPUs.", "Our DFT code, G₀W₀@r²SCAN quasiparticle energies with their ground state, 2 runs (32 atoms): 65 s (4 k-points, 2,166 bands, 165 eV screening cutoff) and 2.3 min (18 k-points, 1,063 bands, 100 eV screening cutoff) on 16 vCPUs (AMD EPYC).", "Our DFT code, G₀W₀@r²SCAN quasiparticle energies with their ground state (32 atoms, 4 k-points, 4,105 bands, 260 eV screening cutoff): 3.1 min on 60 vCPUs (Intel Xeon).", "Our DFT code, r²SCAN single point with band energies, 2 runs (32 atoms, 32 k-points): 24 s (bands at 4 k-points) and 33 s (bands at 2 k-points) on 4 vCPUs.", "Our DFT code, r²SCAN+SOC single point with band energies (32 atoms, 32 k-points, with a search for the band edges over many further k-points): 40 s on 16 vCPUs (AMD EPYC)."]}}